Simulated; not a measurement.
{"formula": "TiC", "space_group": "Fm-3m", "property": "dilute substitutional solute", "of": {"solute": "Cu"}, "method": {"name": "r²SCAN supercell, relaxed in a fixed cell and corrected for its strain", "program": "dft", "known_error": "In pure non-magnetic metals, plain r²SCAN missed 22 measured heats of solution by 0.13 eV on average and up to 0.5, 32 changes of volume by 0.6 Å³ and up to 3.8, with transition metals' the worst, and 18 bindings with a vacancy by 0.07 eV and up to 0.2, and all three heats at saturation were 0.3 to 0.7 eV too high; no compound was checked."}, "notes": ["One atom of Cu took the place of one of C or Ti in a supercell of 72 atoms that repeats every 9.7 Å, and the atoms were relaxed in the fixed cell. Each of two unlike sites was calculated.", "No site between the atoms was calculated. Each relaxation kept its starting symmetry, so a lower form with less would have been missed. Zero-point motion and the entropy of vibrations are left out."], "caution": "Some of these results are doubtful; see the notes after them.", "structure": {"cell": {"a": 4.328}, "sites": [["Ti", "4a", 0, 0, 0], ["C", "4b", 0.5, 0.5, 0.5]], "relaxed_in": "r²SCAN", "starting_structure": "a measured one from the Crystallography Open Database"}, "values": {"replaces": "C", "heat_of_solution_from_its_element_eV": 2.46, "chemical_potential_of_the_replaced_atom_for_that_heat_from_its_element_eV": -0.93, "heat_of_solution_at_saturation_eV": 2.46, "change_of_volume_Å3_per_solute_atom": 9.7, "strongest_binding_with_a_neighbouring_vacancy_eV": -0.09, "that_vacancy_is_of": "C"}, "ground_state": {"method": "r²SCAN", "program": "dft", "energy_above_hull_meV_per_atom": 0, "magnetic_order": "none"}, "notes_on_the_results": {"notes": ["Its heat of solution on C is 2.46 eV, counted from fcc Cu (space group Fm-3m). That is for the growth of the host that favours the solute most, with a chemical potential, counted from the element at 0 K, of −0.93 eV for C, in equilibrium with solid Ti₆C₅ from Alexandria. It would be 4.58 eV on Ti, in the growth that favours each. So those differences aren't site preferences. In a growth in which the host is poorest in C, the Cu prefers the site of C to that of Ti by 3.05 eV. In a growth in which the host is poorest in Ti, the Cu prefers the site of C to that of Ti by 1.18 eV. None of the compounds of Cu that were calculated would form first in that growth, so the heat at saturation is the same. The higher that is, the less dissolves.", "Relaxing moves the nearest atoms: 6 Ti by 0.20 Å outwards on average. By the cell's stress and the host's bulk modulus, each atom of Cu would swell the crystal by 9.7 Å³, or 96% of a mean atom's volume. For the fixed cell's strain, 0.07 eV has been taken off its energy there. For so large a misfit, larger cells changed the heats by up to 0.2 eV in our tests. The Cu has next to no moment.", "Its binding energy with a vacancy of C at 3.06 Å is −0.09 eV, so they repel. There the Cu, which is on C, moves 0.10 Å towards the empty site. That is counted from the solute and the vacancy in cells of their own, with every cell corrected for its strain. A lone vacancy takes −0.22 eV on C and 8.36 eV on Ti, in the growth for which the heat of solution is given.", "With a vacancy of Ti at 2.16 Å, the Cu moves over half way into the empty site, and the cell lies 6.97 eV under the two apart. That can part into other defects than those two, so it isn't counted as a binding, though it may be bound."]}, "run_times": {"this_property": ["Choice of a supercell: 4 s on 16 vCPUs (Intel Xeon).", "r²SCAN single point, 3 runs (2 atoms, 7,776 k-points): 40 to 48 s each on 4 vCPUs, summing to 2.3 min.", "r²SCAN single point, 14 runs: from 25 s (71 atoms, 3×3×3 k-mesh, spin-polarised) to 5.7 min (71 atoms, 6×6×6 k-mesh) on 16 vCPUs (AMD EPYC), summing to 24 min.", "r²SCAN relaxation in a fixed cell, 12 runs (3×3×3 k-mesh): from 17 s (72 atoms, 4 steps) to 2.8 min (71 atoms, 15 steps) on 16 vCPUs, summing to 9.0 min.", "Together these used 9.1 vCPU-hours.", "Its runs, timed or not, include those on the perfect crystal, but not any shared ones behind its elements' energies and its competing phases."]}}